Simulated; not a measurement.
{"formula": "MgZr4Ru5", "space_group": "P4/mmm", "property": "electric field gradients and quadrupole couplings", "method": {"name": "r²SCAN", "program": "dft", "known_error": "In our tests on 74 crystals, 83 quadrupole couplings of various elements lay typically 10% from the measured ones, and within 25% four times in five, though small ones can be far off."}, "notes": ["The gradients are for atoms at rest. Vzz is the tensor's principal value of largest size. A coupling is the size of eQVzz/h, for the isotope's tabulated quadrupole moment Q (Stone, IAEA, INDC(NDS)-0833, 2021). A site's number counts its element's sites in the structure's order."], "caution": "Some of these results are doubtful; see the notes after them.", "values": {"sites": {"Mg": {"Vzz_1e21_V_per_m2": -0.15, "asymmetry": 0.0, "Vzz_axis": "along c (towards a neighbouring Zr)", "isotope": "25Mg", "quadrupole_coupling_size_MHz": 0.726, "highest_NQR_line_MHz": 0.218}, "Zr1": {"Vzz_1e21_V_per_m2": 0.77, "asymmetry": 0.0, "isotope": "91Zr", "quadrupole_coupling_size_MHz": 3.26, "highest_NQR_line_MHz": 0.979}, "Zr2": {"Vzz_1e21_V_per_m2": -0.13, "asymmetry": 0.0, "isotope": "91Zr", "quadrupole_coupling_size_MHz": 0.544, "highest_NQR_line_MHz": 0.163}, "Ru1": {"Vzz_1e21_V_per_m2": 0.04, "asymmetry": 0.0, "isotope": "101Ru", "quadrupole_coupling_size_MHz": 0.466, "highest_NQR_line_MHz": 0.14}, "Ru2": {"Vzz_1e21_V_per_m2": -2.84, "asymmetry": 0.0, "isotope": "101Ru", "quadrupole_coupling_size_MHz": 31.6, "highest_NQR_line_MHz": 9.49}, "Ru3": {"Vzz_1e21_V_per_m2": null}}}, "structure": {"cell": {"a": 3.248, "c": 16.02}, "sites": [["Mg", "1a", 0, 0, 0], ["Zr", "2g", 0, 0, 0.1905], ["Zr", "2g", 0, 0, 0.3969], ["Ru", "1d", 0.5, 0.5, 0.5], ["Ru", "2h", 0.5, 0.5, 0.0997], ["Ru", "2h", 0.5, 0.5, 0.2989]], "relaxed_in": "r²SCAN", "starting_structure": "a calculated one from the Alexandria database"}, "ground_state": {"method": "r²SCAN", "program": "dft", "energy_above_hull_meV_per_atom": 32, "magnetic_order": "none"}, "notes_on_the_results": {"notes": ["In 10²¹ V/m², Vzz comes out as −0.08 (asymmetry 0.00) at Ru3. That isn't given as a value, since it changes much with the k-points.", "At Zr1, Zr2, Ru1 and Ru2, a coarser mesh of k-points may change the gradient by up to a quarter, or by 0.04 × 10²¹ V/m² where it is small."]}, "run_times": {"this_property": ["r²SCAN single point with electric field gradients, 2 runs (10 atoms): 10 s (1,176 k-points) and 21 s (2,352 k-points) on 16 vCPUs (AMD EPYC)."]}}